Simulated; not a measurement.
{"step": "CH3CH2OH* + F* → CH3CH2O* + HF*", "covered_by": "F*, 10 in the cell, or 9.9 a nm²", "face": "Rh(111)", "about": "Part of a network of reactions for the thermal atomic layer deposition of Rh on itself. The slab was cut from the crystal at rev-vdW-DF2's lattice (a = 3.811 Å), and is 6.6 Å thick, with its lowest 50% of atoms held. In rev-vdW-DF2's tests of this slab with Cl, CO and an adatom, a finer k-mesh than the energies' moved an energy of adsorption by up to 0.01 eV (0.6%), a wider cell (where the site was the same) by 0.04 eV (2.1%), and more held layers by 0.06 eV (3.0%), where the percentages are of those energies' mean size. The clean slab has no moment in rev-vdW-DF2, but r²SCAN+rVV10 has a magnetic state that is 3 meV an atom lower, which isn't used.", "method": "Plane-wave PAW DFT in our DFT code. rev-vdW-DF2 made the structures and vibrations, from starts that learned potentials proposed, and r²SCAN+rVV10, optB88-vdW and RPBE are single points on those structures. optB88-vdW is close kin to rev-vdW-DF2, so their agreement shows little. RPBE has no dispersion, so it binds large fragments too weakly, to the slab and to each other. A star marks what is adsorbed. Energies are electronic, with no zero-point energy unless they say so. PET-MAD ran with D3 dispersion. The slab is Rh64, with its lowest 32 atoms held, in a cell of 1.01 nm² by 25 Å, with a dipole correction. Its k-mesh is 2×2 shifted for structures and 3×3 shifted for energies, which are extrapolated from a Gaussian smearing of 0.2 eV. Each energy had a search for lower electronic states. rev-vdW-DF2's also tested for a magnet, and the other methods have spin only where it found one. In a bond or a structure the slab's atoms are marked (s) and the layer's (l), and z is from the slab's highest atom under the layer alone. Atoms count as bonded within 1.22 times the sum of their covalent radii plus 0.1 Å, and hollows of different stacking aren't told apart. Wavenumbers are with the slab held still, so by the reduced mass the stretch of a bond to one of its atoms is too low, by up to about half where that atom is much the lighter. The layer is held still too, so the stretch of a heavy atom's bond to one of its light atoms can be several times too low. The layer's copies are spectators, and whatever the equation names is added to them. Every structure has that same count, which stay whole on the slab but are arranged anew, and its energy is taken against the layer alone, as its own search arranged it, which needn't be the lowest way. What is added can squeeze the spectators into the rest of a small cell, which can cost more than on a wide face at this coverage. Only a metal atom that is added, bare or in a complex, may bond to spectators, and not if one of its ligands is their like. Any other bond to one counts as another species, and so as another step. Whether such a layer would form, or last at a process's temperature, isn't tested here. Each reactant and product is at its lowest found, in a cell of its own with the whole layer.", "the_layer_alone_in_rev-vdW-DF2": {"copies_by_their_bonds": {"F to 2 Rh": 4, "F to 1 Rh": 3, "F to 3 Rh": 3}}, "search": "The learned potential PET-MAD began 36 scans and 80 guesses with the bonds half made, tried tops in 112 further arrangements of the spectators, and refined the lowest. DFT tried 3 of its lowest paths, and a lower one may exist. Moves between sites, of the spectators too, are taken to be faster than the step.", "known_errors": ["Against 15 barriers of small molecules on Ru, Rh, Ir and NiAl, derived from measurements (three are those of functionals that match molecular beams, one of them RPBE), the mean absolute error was 0.41 eV (46% of the mean size) in rev-vdW-DF2, 0.50 (55%) in r²SCAN+rVV10, 0.35 (39%) in optB88-vdW and 0.16 (18%) in RPBE. On average rev-vdW-DF2 put the 7 from the gas 0.56 eV (77%) too low, the 5 splittings on the surface 0.29 eV (31%) too low and the 3 recombinations 0.28 eV (22%) too high. In rev-vdW-DF2, 29 differences between them of over 0.2 eV (0.87 on average) were 58% off, and 86% had the right sign. So rev-vdW-DF2 missed our pass mark (0.2 eV and 25%, with differences under 50% off and 85% right in sign). RPBE met it. Trends between faces are barely tested. No measured case had a halogen, a precursor or a large ligand, or was on Mo or a silicide.", "That check is of clean faces. Among spectators only two values were checked, water's binding among O on Ru and CO's barrier to burning among O on Rh (with 0.44 of a layer, against the measured 0.5), and the mean absolute error was 0.18 eV (20% of the mean size) in rev-vdW-DF2, 0.33 (37%) in r²SCAN+rVV10, 0.18 (21%) in optB88-vdW and 0.27 (30%) in RPBE. These are too few for a pass.", "A lower arrangement may exist. A fragment that is no step's reactant has seldom had such a start.", "Of 161 random states and tops on covered faces, a search twice as long from another seed found one lower by over 0.1 eV for 29 (18%), by 1.12 eV at most, and only a higher one for 25. It found one for 1 of the 2 that had none.", "In 14 random cases with no spin in the narrower cells, VASP's r²SCAN+rVV10 gave the saddles' heights over their two ends within 0.008 eV of this program's on average (1.0% of their mean size), and 0.04 eV at worst."], "outcome": "The top is a saddle that was converged on DFT's forces, with a negative curvature along its mode. DFT relaxations from its two sides gave the structures before and after it. Those could stop at 0.05 eV/Å, so either may be a shelf and no true minimum.", "top_above_the_reactants_eV": {"covered": {"rev-vdW-DF2": 0.67, "r²SCAN+rVV10": 0.77, "optB88-vdW": 0.67, "RPBE": 0.68, "range": "0.10 eV, 14% of their mean size (0.10 eV without RPBE)"}, "clean": {"rev-vdW-DF2": 0.05, "r²SCAN+rVV10": 0.18, "optB88-vdW": 0.07, "RPBE": -0.05}}, "top_above_the_products_eV": {"covered": {"rev-vdW-DF2": 1.11, "r²SCAN+rVV10": 1.23, "optB88-vdW": 1.11, "RPBE": 0.91, "range": "0.32 eV, 29% of their mean size (0.12 eV without RPBE)"}, "clean": {"rev-vdW-DF2": 0.08, "r²SCAN+rVV10": 0.06, "optB88-vdW": 0.06, "RPBE": 0.1}}, "reaction_energy_eV": {"covered": {"rev-vdW-DF2": -0.44, "r²SCAN+rVV10": -0.45, "optB88-vdW": -0.44, "RPBE": -0.23, "range": "0.22 eV, 56% of their mean size (0.01 eV without RPBE)", "signs": "agree"}, "clean": {"rev-vdW-DF2": -0.03, "r²SCAN+rVV10": 0.12, "optB88-vdW": 0.01, "RPBE": -0.15}}, "rise_of_the_top_from_the_clean_face_eV": {"rev-vdW-DF2": 0.41, "r²SCAN+rVV10": 0.47, "optB88-vdW": 0.37, "RPBE": 0.74, "range": "0.37 eV, 74% of their mean size (0.10 eV without RPBE)", "signs": "agree"}, "rates": {"about": "By transition-state theory, at kT/h over the highest in free energy of the top and the two sides, with no tunnelling, diffusion or count of equivalent paths. Where two fragments meet, a constant is per site, and is to be multiplied by both coverages. The adsorbate's atoms vibrate harmonically on a rigid slab, with imaginary modes and those under 50 cm⁻¹ raised to that, which understates the entropy of what is loosely bound. They leave out the layer's own vibrations and the entropy of its arrangements.", "°C": [200, 300, 400], "forward": {"rev-vdW-DF2_zero_point_change_to_the_top_eV": -0.07, "rev-vdW-DF2_prefactor_over_the_top_at_300_°C_per_s": "3.1e+12", "log10_rate_constant_per_s": {"rev-vdW-DF2": [6.1, 7.3, 8.1], "r²SCAN+rVV10": [5.0, 6.3, 7.3], "optB88-vdW": [6.1, 7.3, 8.1], "RPBE": [6.0, 7.2, 8.0], "range": [1.1, 1.0, 0.8], "range_without_RPBE": [1.1, 1.0, 0.8]}}, "backward": {"rev-vdW-DF2_zero_point_change_to_the_top_eV": -0.01, "rev-vdW-DF2_prefactor_over_the_top_at_300_°C_per_s": "3.1e+13", "log10_rate_constant_per_s": {"rev-vdW-DF2": [1.7, 3.8, 5.3], "r²SCAN+rVV10": [0.5, 2.8, 4.4], "optB88-vdW": [1.8, 3.9, 5.4], "RPBE": [3.9, 5.6, 6.9], "range": [3.4, 2.8, 2.5], "range_without_RPBE": [1.3, 1.1, 1.0]}}}, "in_rev-vdW-DF2": {"apart": {"CH3CH2OH*": "O to 1 Rh", "F*": "F to 1 Rh", "CH3CH2O*": "O to 3 Rh", "HF*": "F to 1 Rh"}, "along_the_path": {"before": {"eV_against_the_top_on_the_structures_mesh": -0.63, "parting_O8–H9_Å": 1.02, "forming_H9–F10_Å": 1.5, "bonded": "O to 1 Rh; F to 1 Rh"}, "top": {"eV_against_the_top_on_the_structures_mesh": 0.0, "parting_O8–H9_Å": 1.51, "forming_H9–F10_Å": 1.0, "bonded": "O to 1 Rh; F to 1 Rh"}, "after": {"eV_against_the_top_on_the_structures_mesh": -0.83, "parting_O8–H9_Å": 3.07, "forming_H9–F10_Å": 0.99, "bonded": "O to 3 Rh"}}, "at_the_top": {"bonds_to_the_slab_Å": {"O8–Rh(s)": [2.01], "F10–Rh(s)": [2.33]}, "own_bonds_Å": {"C1–C5": 1.52, "C5–O8": 1.45}, "bader_charge_e": -0.25, "bader_charges_e": {"C1": 0.03, "C5": 0.41, "O8": -0.93, "F10": -0.68}, "work_function_eV": {"the_layer_alone": 7.8, "with_it": 7.08}, "wavenumbers_cm-1": "101i 39 83 121 135 158 195 241 253 299 520 783 790 836 948 1051 1090 1138 1236 1309 1354 1413 1419 1444 2497 2940 2951 3001 3024 3038", "to_the_nearest_spectators_Å": ["H6–F(l) 2.09", "H7–F(l) 2.34", "F10–F(l) 2.61"], "structure_Å": "C1 0.00 0.00 4.02; H2 -0.43 0.96 4.35; H3 0.04 -0.68 4.89; H4 1.02 0.17 3.65; C5 -0.86 -0.66 2.96; H6 -0.42 -1.61 2.64; H7 -1.89 -0.85 3.30; O8 -0.92 0.26 1.83; H9 -1.95 1.29 2.22; F10 -2.82 1.79 2.22; Rh(s) -1.68 0.12 -0.02; Rh(s) -3.05 2.45 0.00; F(l) -0.06 -3.40 1.62; F(l) -3.14 -2.22 1.86; F(l) -3.08 4.28 1.48"}}, "notes": ["HF* is bound differently on the clean face (no bond to the slab), so the two faces' values are of unlike states.", "Where a top lies below the reactants or the products, the barrier is only the rise to the higher of those."], "notes_on_the_results": {"doubts": ["In rev-vdW-DF2 2 of 5 starts of HF* didn't stay as they were. The lowest of those bonded to a spectator, or changed or pushed off one, 0.00 eV above the given state."]}, "run_times": ["a search for a fragment's layers with the learned potential PET-MAD (88 atoms): 1,709 s on 16 vCPUs (AMD EPYC).", "anneals by molecular dynamics, and relaxations with a learned potential, and not DFT (74 atoms): 104 s on one shared H100.", "relaxations with a learned potential, and not DFT (74 atoms): 1 s on one shared H100.", "rev-vdW-DF2 relaxation of a slab in our DFT code, 4 runs (74 atoms): 43 to 80 s each on 16 vCPUs (AMD EPYC).", "rev-vdW-DF2 single point on a slab in our DFT code, with a search for lower electronic states, 4 runs (74 to 84 atoms): 21 to 682 s each on 16 vCPUs (AMD EPYC, Intel Xeon).", "a search for a fragment's poses with the learned potential PET-MAD (73 atoms): 533 s on 16 vCPUs (AMD EPYC).", "a search for a step's saddles with the learned potential PET-MAD, 2 runs (74 to 84 atoms): 1,940 to 4,625 s each on 16 vCPUs (AMD EPYC, Intel Xeon).", "a search for a fragment's poses among spectators with the learned potential PET-MAD (83 atoms): 293 s on 16 vCPUs (AMD EPYC).", "rev-vdW-DF2 search for a saddle and its ends in our DFT code, with the learned potential PET-MAD choosing the steps (84 atoms): 2,801 s on 16 vCPUs (AMD EPYC).", "r²SCAN+rVV10 single point on a slab in our DFT code, with a search for lower electronic states, 2 runs (74 to 84 atoms): 217 to 402 s each on 16 vCPUs (AMD EPYC, Intel Xeon).", "optB88-vdW single point on a slab in our DFT code, with a search for lower electronic states, 2 runs (74 to 84 atoms): 89 to 104 s each on 16 vCPUs (AMD EPYC, Intel Xeon).", "RPBE single point on a slab in our DFT code, with a search for lower electronic states, 2 runs (74 to 84 atoms): 78 to 83 s each on 16 vCPUs (Intel Xeon).", "rev-vdW-DF2 force constants of an adsorbate by finite differences in our DFT code, 2 runs (84 atoms): 833 to 896 s each on 16 vCPUs (Intel Xeon)."]}